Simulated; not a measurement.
{"material": "P-3m1 PdTe₂(0001) on P6/mmm YGa₂(11-20)", "family": "joints between two conductors", "design": {"substrate": "YGa2", "film": "PdTe2", "fit": 1}, "method": "One abrupt interface between two stoichiometric slabs in vacuum, at 0 K, with the film strained to the substrate. Indices are on the axes of each space group's standard setting. Each crystal was relaxed beforehand in r²SCAN+rVV10 in VASP. The learned potential PET-MAD ranked its faces and endings, and with D3 chose the arrangement, and but for magnetic metals and some other magnets set the film's thinning and inner displacements and each slab's far face, which DFT holds as they are. r²SCAN+rVV10 in our DFT code (PAW, 480 eV, dipole correction) relaxed up to 6 Å on each side of the interface, and the same atoms of each slab alone, for up to three pairs of endings. The values are those of the pair with the highest work of separation less the cost of its two cuts, which is the potential's less what the bare slabs gain in DFT.", "check_against_measurements": {"summary": "The works were compared with published values for 30 pairs. The 6 pairs of solid elements, whose values rest on estimated surface energies, were 0.27 J/m² off (root mean square), but the 24 of a metal on a carbide, nitride or boride, mostly measured as liquid drops and then raised by 28% (the median by which the solid metals' calculated surface energies exceed their liquids' measured surface tensions), were 1.3 J/m² too high on average, and their differences hardly beat predicting none (1.15 against 1.26 J/m²). The work functions of 41 faces, nearly all of elements, were 0.31 eV off, and 0.11 eV too low on average. Works between other compounds, and the distance, are unchecked. About a fifth of the library was added after this comparison: most of its magnets, ordered alloys and semimetals, every crystal of over 24 atoms, and those with Pr, Nd or a noble gas.", "properties": {"work of separation": {"bar": "missed, with an error in a change of 1.18 J/m², against a bar of 0.45 and 1.44 for predicting no change", "least_change_taken_as_resolved": "1.45 J/m²"}, "contact potential": {"bar": "missed, with an error in a change of 0.41 eV, against a bar of 0.30 and 0.82 for predicting no change", "least_change_taken_as_resolved": "0.45 eV"}}}, "warnings": ["Nothing tests how far the two crystals would react in time, or whether this interface could be grown. Other faces, endings or oxygen contents can give very different values."], "substrate": {"formula": "YGa2", "space_group": "P6/mmm", "lattice_lengths_A": [4.164, 4.164, 4.111], "face": "(11-20)", "cells_in_the_ending": 1, "outer_planes_before_relaxing": "YGa₂, YGa₂ at 2.1 Å", "on_the_relaxed_bare_face": "each element's outermost atom lies at a depth of 0.0 Å for Ga and 0.3 Å for Y", "bare_work_function_eV": 4.45}, "film": {"formula": "PdTe2", "space_group": "P-3m1", "lattice_lengths_A": [4.056, 4.056, 5.169], "face": "(0001)", "cells_in_the_ending": 1, "outer_planes_before_relaxing": "Te, Pd at 1.4 Å, Te at 2.7 Å", "on_the_relaxed_bare_face": "each element's outermost atom lies at a depth of 0.0 Å for Te and 1.3 Å for Pd", "note": "The lattice lengths are the unstrained crystal's, and the bare levels the strained film's.", "bare_work_function_eV": 4.88}, "fit": "2 cells of PdTe₂(0001) on 1 of YGa₂(11-20), with [11-20] along [0001], in 29.6 Å² and 36 atoms; the film is strained by +2.7% and +1.4% in the plane and −2.4% along its normal", "values": {"work_of_separation_J_per_m2": 1.73, "shortest_distance_across_A": 2.6, "contact_potential_eV": 0.43}, "standard_errors": {}, "definitions": {"work_of_separation_J_per_m2": "The energy to part the interface into two relaxed slabs, with the film still strained.", "shortest_distance_across_A": "The shortest distance between an atom of the substrate and one of the film.", "contact_potential_eV": "The film's work function less the substrate's, on the bare faces that join."}, "search": ["the learned potential PET-MAD, with D3's dispersion, relaxed 32 placings, and has a work of separation of 1.74 J/m² for this one", "YGa₂ ends, before relaxing and in one cell of its face, in YGa₂, YGa₂ at 2.1 Å", "PdTe₂ ends, before relaxing and in one cell of its face, in Te, Pd at 1.4 Å, Te at 2.7 Å"], "other_endings": [], "bonding": "shortest distance across 2.60 Å (Te–Ga, the film's atom first); contacts within 1.17 times their covalent radii and 0.7 Å of both atoms' shortest: Te–Ga 10.1 per nm² at 2.60–2.84 Å, Te–Y 10.1 per nm² at 3.14–3.20 Å, Pd–Y 3.4 per nm² at 3.50 Å", "structure": {"cell_A": [[4.111, 0.0, 0.0], [0.0, 7.212, 0.0], [0.0, 0.0, 40.32]], "symbols": "Y Ga Ga Y Ga Ga Y Ga Ga Y Ga Ga Y Ga Ga Y Ga Ga Te Pd Te Te Pd Te Te Pd Te Te Pd Te Te Pd Te Te Pd Te", "substrate_atoms": 18, "positions_from_the_learned_potential_A": [[0.0, 3.6, 7.69], [2.05, 1.26, 7.4], [2.05, 5.94, 7.39], [0.0, 7.21, 9.67], [2.05, 4.85, 9.66], [2.05, 2.37, 9.66], [0.0, 3.6, 11.77], [2.06, 1.21, 11.79], [2.06, 6.0, 11.79], [0.01, 7.21, 13.87], [2.14, 4.82, 13.9], [1.97, 2.41, 13.87], [4.09, 3.61, 15.88], [2.22, 1.2, 15.92], [1.94, 6.01, 16.02], [0.08, 0.1, 18.03], [2.26, 4.93, 18.22], [1.87, 2.54, 17.9], [2.31, 5.99, 32.93], [0.26, 7.21, 31.61], [0.25, 4.81, 30.31], [2.31, 6.04, 27.91], [0.25, 0.03, 26.59], [0.25, 4.85, 25.27], [2.34, 5.95, 22.96], [0.26, 7.19, 21.62], [0.24, 4.92, 20.16], [0.26, 2.39, 32.93], [2.31, 3.6, 31.61], [2.31, 1.21, 30.31], [0.26, 2.43, 27.91], [2.31, 3.64, 26.59], [2.31, 1.24, 25.27], [0.23, 2.36, 23.01], [2.29, 3.61, 21.64], [2.25, 1.27, 20.15]], "relaxed_positions_A": [[0.0, 3.6, 7.69], [2.05, 1.26, 7.4], [2.05, 5.94, 7.39], [0.0, 7.21, 9.67], [2.05, 4.85, 9.66], [2.05, 2.37, 9.66], [0.0, 3.6, 11.77], [2.06, 1.21, 11.79], [2.06, 6.0, 11.79], [0.0, 7.2, 13.85], [2.05, 4.82, 13.9], [2.08, 2.4, 13.87], [4.12, 3.6, 15.9], [2.04, 1.19, 15.94], [2.08, 6.0, 16.01], [0.03, 0.06, 18.09], [2.09, 4.9, 18.21], [2.1, 2.5, 17.93], [2.12, 5.89, 32.92], [0.07, 7.11, 31.61], [0.06, 4.71, 30.31], [2.12, 5.94, 27.91], [0.07, -0.07, 26.59], [0.07, 4.75, 25.27], [2.11, 5.92, 22.97], [0.05, 7.13, 21.58], [0.05, 4.82, 20.15], [0.07, 2.29, 32.92], [2.12, 3.5, 31.61], [2.12, 1.11, 30.31], [0.07, 2.33, 27.91], [2.12, 3.54, 26.59], [2.12, 1.14, 25.27], [0.04, 2.3, 23.05], [2.1, 3.57, 21.67], [2.1, 1.2, 20.19]], "largest_force_eV_per_A": 0.042}, "run_times": ["structure search with the learned potential PET-MAD and D3 (36 atoms): 89 s on 16 vCPUs (AMD EPYC).", "r²SCAN+rVV10 relaxation of a slab in our DFT code, 3 runs (18 to 36 atoms): 14 to 59 s each on 16 vCPUs (AMD EPYC).", "r²SCAN+rVV10 single point of a slab in our DFT code, 3 runs (18 to 36 atoms): 22 to 54 s each on 16 vCPUs (AMD EPYC)."]}